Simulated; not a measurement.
{"formula": "BaAu4Sn12", "space_group": "Im-3", "property": "Mössbauer parameters", "of": {"nucleus": "119Sn"}, "method": {"name": "r²SCAN", "program": "dft", "known_error": "In our tests its isomer shifts missed 27 measured ones by 0.12 mm/s on average, and its splittings were typically a quarter off, and too large for tin(II)."}, "notes": ["The parameters are for atoms at rest. Velocities are for the γ ray of 23.87 keV. The splitting has the sign of eQVzz, for the excited level's tabulated quadrupole moment Q of −132 mb (Stone, IAEA, INDC(NDS)-0833, 2021).", "The isomer shift is against CaSnO₃ or SnO₂, from the density at the nucleus by a straight line that is fitted to the measured shifts of 27 sites. How well it ranks similar crystals hasn't been tested.", "Spin–orbit coupling is left out, which can move the gradients at and beside Au and Sn. In our tests it moved some heavy elements' by next to nothing, and Bi's in Bi₂Se₃ by over half."], "values": {"sites": {"Sn": {"isomer_shift_mm_per_s": 2.23, "quadrupole_splitting_mm_per_s": 0.74, "Vzz_1e21_V_per_m2": -8.38, "asymmetry": 0.62, "Vzz_axis": "towards a neighbouring Sn"}}}, "structure": {"cell": {"a": 9.666}, "sites": [["Ba", "2a", 0, 0, 0], ["Au", "8c", 0.25, 0.25, 0.25], ["Sn", "24g", 0, 0.1553, 0.3512]], "relaxed_in": "r²SCAN", "starting_structure": "a calculated one from the Open Quantum Materials Database"}, "ground_state": {"method": "r²SCAN", "program": "dft", "energy_above_hull_meV_per_atom": 0, "magnetic_order": "none"}, "notes_on_the_results": {"notes": ["By Löwdin's projections, Sn's valence shell holds 1.54 s and 2.61 p electrons, of which the p orbital along the axis of Vzz holds 0.91 electrons, and the two across it 0.85 each on average. These counts move charge from anions to cations, so they compare only between sites with like neighbours, and to about 0.03 electron. In our tests an imbalance of under 0.2 electron followed the gradient poorly. In a few test crystals an s electron was worth about +3.6 mm/s of shift, and a p electron −0.4."]}, "run_times": {"this_property": ["r²SCAN single point with electric field gradients (17 atoms, 8×8×8 k-mesh): 10 s on 16 vCPUs (AMD EPYC).", "r²SCAN single point with electric field gradients (17 atoms, 6×6×6 k-mesh): 31 s on 4 vCPUs (Intel Xeon).", "r²SCAN single point (17 atoms, 6×6×6 k-mesh): 43 s on 4 vCPUs (Intel Xeon).", "Together these used 7.6 vCPU-minutes."]}}